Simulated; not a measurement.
{"formula": "Ca5Cu2In", "space_group": "I4/mcm", "property": "orbital make-up of the electronic states", "method": {"name": "r²SCAN, with Löwdin's projections of the states", "program": "our DFT code", "known_error": "In our tests on 61 crystals, our DFT code and VASP agreed within 0.05 eV on a centre and 1 point on a share nine times in ten, but another choice of orbitals often changes a share by 10 to 60% of itself, and typically moves a centre by 0.1 eV, or by 0.3 for an early metal's d and 0.7 for a metal's p."}, "notes": ["Our DFT code projects the states on free atoms' orbitals, made orthogonal by Löwdin's method, and our own script averages over energy, so counts and shares are approximate.", "A shell's centre is the mean energy of the middle 80% of its filled states, over all its element's atoms, and its marks are the means around their 10% and 90% points. Its count includes its share of the bonds, so a formally empty shell has one too.", "Energies are from the Fermi level, and states are counted down to −12 eV, or −17 for In 5s and In 5p. A shell may have gaps between its marks, so its centre is a mean and needn't be a level. Weight in a distant band can pull a mark far out, and the centre too.", "Densities of states are of both spins, and are converged to about 5%, except beside narrow peaks and in dips. Those at the Fermi level are averaged over about 0.1 eV, so beside a steep edge they take in its tail.", "The rest of the states lies in shells that aren't named, such as most elements' outer s, or in no orbital, as between the atoms. Most metals' empty p shells aren't projected on, so their neighbours' counts and shares take in part of that weight.", "The empty d shell of Ca is projected on for the shares, and not for the counts.", "The d shell of Ca is wide enough to take in part of the neighbours' states, so its weight at the Fermi level can be too high.", "These states are calculated without spin–orbit coupling, which would split In 5p."], "structure": {"cell": {"a": 7.898, "c": 14.733}, "sites": [["Ca", "4c", 0, 0, 0], ["Ca", "16l", 0.1729, 0.6729, 0.1397], ["Cu", "8h", 0.3913, 0.8913, 0], ["In", "4a", 0, 0, 0.25]], "relaxed_in": "r²SCAN", "starting_structure": "a calculated one from the Alexandria database"}, "values": {"filled_shells": {"Cu 3d": {"electrons_per_atom": 9.9, "centre_eV": -2.99, "lower_mark_eV": -3.4, "upper_mark_eV": -2.5}, "In 5s": {"electrons_per_atom": 1.7, "centre_eV": -5.31, "lower_mark_eV": -6.0, "upper_mark_eV": -2.6}, "In 5p": {"electrons_per_atom": 3.8, "centre_eV": -1.18, "lower_mark_eV": -2.5, "upper_mark_eV": -0.3}}, "states_at_the_fermi_level_per_eV_per_atom": 0.55, "mean_states_per_eV_per_atom_in_ranges_from_the_fermi_level": {"−1.5 to 0 eV": 0.54, "−0.3 to 0 eV": 0.55, "0 to 0.3 eV": 0.67, "0 to 1.5 eV": 0.78}, "shares_at_the_fermi_level_percent": {"Ca 3d": 47, "In 5p": 18, "Cu 3d": 2, "the rest": 33}, "states_at_the_fermi_level_per_eV_per_atom_of_its_element": {"Ca 3d": 0.41, "Cu 3d": 0.044, "In 5s": 0.018, "In 5p": 0.77}}, "ground_state": {"method": "r²SCAN", "program": "our DFT code", "energy_above_hull_meV_per_atom": 6, "magnetic_order": "none"}, "notes_on_the_results": {"notes": ["Within 1.5 eV of the Fermi level the density of states, per eV and atom and averaged over about 0.1 eV, is highest (1.36) at +1.05 eV. It stays above half of that from +0.12 to +1.18 eV. Within 1.5 eV of the Fermi level it is lowest (0.20) at +1.35 eV."]}, "run_times": {"this_property": ["Our DFT code, r²SCAN single point with density of states, 2 runs (16 atoms, 5×5×5 k-mesh, 10×10×10 k-mesh for the density of states): 24 to 74 s each on 16 vCPUs.", "Of these, the runs added for the analysis of the shells (methods run: r²SCAN) used 20 vCPU-minutes.", "Of these, the runs added for the analysis of the Fermi level (methods run: r²SCAN) used 6.4 vCPU-minutes.", "A calculation may also rest on runs that weren't added for it."]}}